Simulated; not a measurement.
{"formula": "GdB2C2", "space_group": "P4/mbm", "property": "orbital make-up of the electronic states", "method": {"name": "r²SCAN, with Löwdin's projections of the states", "program": "our DFT code", "known_error": "In our tests on 61 crystals, our DFT code and VASP agreed within 0.05 eV on a centre and 1 point on a share nine times in ten, but another choice of orbitals often changes a share by 10 to 60% of itself, and typically moves a centre by 0.1 eV, or by 0.3 for an early metal's d and 0.7 for a metal's p."}, "notes": ["Our DFT code projects the states on free atoms' orbitals, made orthogonal by Löwdin's method, and our own script averages over energy, so counts and shares are approximate.", "A shell's centre is the mean energy of the middle 80% of its filled states, over all its element's atoms, and its marks are the means around their 10% and 90% points. Its count includes its share of the bonds, so a formally empty shell has one too.", "r²SCAN puts Gd's filled 4f states about 3 eV too high, and its empty ones too low.", "Energies are from the Fermi level, and states are counted down to −12 eV, or −17 for Gd 5d, B 2p and C 2p. A shell may have gaps between its marks, so its centre is a mean and needn't be a level. Weight in a distant band can pull a mark far out, and the centre too.", "Densities of states are of both spins, and are converged to about 5%, except beside narrow peaks and in dips. Those at the Fermi level are averaged over about 0.1 eV, so beside a steep edge they take in its tail.", "The rest of the states lies in shells that aren't named, such as most elements' outer s, or in no orbital, as between the atoms. Most metals' empty p shells aren't projected on, so their neighbours' counts and shares take in part of that weight.", "The d shell of Gd is wide enough to take in part of the neighbours' states, so its weight in the filled states and at the Fermi level can be too high.", "These states are calculated without spin–orbit coupling, which would split Gd 4f.", "The remaining notes are on the crystal's structure and ground state.", "r²SCAN can choose the wrong magnetic order in a metal."], "values": {"filled_shells": {"Gd 5d": {"electrons_per_atom": 1.8, "centre_eV": -4.57, "lower_mark_eV": null, "upper_mark_eV": -0.5}, "Gd 4f": {"electrons_per_atom": 7.1, "centre_eV": -5.53, "lower_mark_eV": -5.7, "upper_mark_eV": -5.3}, "B 2p": {"electrons_per_atom": 2.2, "centre_eV": null, "lower_mark_eV": null, "upper_mark_eV": -2.4}, "C 2p": {"electrons_per_atom": 3.4, "centre_eV": -5.42, "lower_mark_eV": -10.1, "upper_mark_eV": -2.5}}, "states_at_the_fermi_level_per_eV_per_atom": 0.17, "mean_states_per_eV_per_atom_in_ranges_from_the_fermi_level": {"−1.5 to 0 eV": 0.1, "−0.3 to 0 eV": 0.17, "0 to 0.3 eV": 0.18, "0 to 1.5 eV": 0.47}, "shares_at_the_fermi_level_percent": {"Gd 5d": 51, "B 2p": 23, "C 2p": 12, "Gd 4f": 8, "the rest": 6}, "states_at_the_fermi_level_per_eV_per_atom_of_its_element": {"Gd 5d": 0.43, "Gd 4f": 0.067, "B 2p": 0.098, "C 2p": 0.051}}, "structure": {"cell": {"a": 5.348, "c": 3.659}, "sites": [["Gd", "2a", 0, 0, 0], ["B", "4h", 0.1369, 0.6369, 0.5], ["C", "4h", 0.3382, 0.8382, 0.5]], "relaxed_in": "r²SCAN", "starting_structure": "a calculated one from the Materials Project"}, "ground_state": {"method": "r²SCAN", "program": "our DFT code", "energy_above_hull_meV_per_atom": 0, "magnetic_order": "antiferromagnetic"}, "notes_on_the_results": {"notes": ["Part of B 2p lies far down, among the s bands, which pull its lower mark down to −14.1 eV, and can pull its centre too, which comes out at −7.07 eV, so neither is given as a value.", "Part of Gd 5d lies far down, among the s bands, which pull its lower mark down to −13.0 eV, so that isn't given as a value.", "Within 1.5 eV of the Fermi level the density of states, per eV and atom and averaged over about 0.1 eV, is highest (2.98) at the upper end of that range. Within 1.5 eV of the Fermi level it is lowest (0.061) at −1.35 eV."]}, "run_times": {"this_property": ["Our DFT code, r²SCAN single point with density of states (10 atoms, 490 k-points, 2,592-point k-mesh for the density of states, spin-polarised): 30 s on 16 vCPUs (AMD EPYC)."]}}